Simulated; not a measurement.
{"formula": "CsAgZrS3", "space_group": "P2_1/m", "property": "electric field gradients and quadrupole couplings", "method": {"name": "r²SCAN+rVV10", "program": "dft", "known_error": "In our tests on 74 crystals, 83 quadrupole couplings of various elements lay typically 10% from the measured ones, and within 25% four times in five, though small ones can be far off."}, "notes": ["The gradients are for atoms at rest. Vzz is the tensor's principal value of largest size. A coupling is the size of eQVzz/h, for the isotope's tabulated quadrupole moment Q (Stone, IAEA, INDC(NDS)-0833, 2021). A site's number counts its element's sites in the structure's order.", "The remaining notes are on the crystal's structure and ground state.", "r²SCAN+rVV10 puts Cu's and Ag's filled d levels too high, so such a compound's gap is typically 0.6 to 1.1 eV too narrow, and can close."], "caution": "Some of these results are doubtful; see the notes after them.", "structure": {"cell": {"a": 8.736, "b": 3.873, "c": 9.875, "beta": 112.92}, "sites": [["Cs", "2e", 0.2464, 0.25, 0.2728], ["Ag", "2e", 0.0703, 0.25, 0.6083], ["Zr", "2e", 0.6859, 0.25, 0.1526], ["S", "2e", 0.1284, 0.25, 0.876], ["S", "2e", 0.5244, 0.25, 0.8671], ["S", "2e", 0.7503, 0.25, 0.4246]], "relaxed_in": "r²SCAN+rVV10", "starting_structure": "a calculated one from the Alexandria database"}, "values": {"sites": {"Cs": {"Vzz_1e21_V_per_m2": -7.58, "asymmetry": 0.95, "isotope": "133Cs", "quadrupole_coupling_size_MHz": 0.628, "highest_NQR_line_MHz": 0.122}, "Ag": {"Vzz_1e21_V_per_m2": -0.85, "asymmetry": 0.32}, "Zr": {"Vzz_1e21_V_per_m2": -5.15, "asymmetry": 0.68, "isotope": "91Zr", "quadrupole_coupling_size_MHz": 21.9, "highest_NQR_line_MHz": 6.11}, "S1": {"Vzz_1e21_V_per_m2": 4.69, "asymmetry": 0.57, "Vzz_axis": "towards a neighbouring Ag", "isotope": "33S", "quadrupole_coupling_size_MHz": 7.88, "highest_NQR_line_MHz": 4.14}, "S2": {"Vzz_1e21_V_per_m2": -1.84, "asymmetry": 0.83, "Vzz_axis": "along c", "isotope": "33S", "quadrupole_coupling_size_MHz": 3.09, "highest_NQR_line_MHz": 1.72}, "S3": {"Vzz_1e21_V_per_m2": 6.69, "asymmetry": 0.45, "Vzz_axis": "at 79° to its shortest bond (to Zr)", "isotope": "33S", "quadrupole_coupling_size_MHz": 11.2, "highest_NQR_line_MHz": 5.8}}}, "ground_state": {"method": "r²SCAN+rVV10", "program": "dft", "energy_above_hull_meV_per_atom": 0, "magnetic_order": "none"}, "notes_on_the_results": {"notes": ["By Löwdin's projections, S1's p orbital along the axis of Vzz holds 1.55 electrons, and the two across it 1.59 each on average; S2's p orbital along the axis of Vzz holds 1.59 electrons, and the two across it 1.56 each on average; S3's p orbital along the axis of Vzz holds 1.54 electrons, and the two across it 1.62 each on average. These counts move charge from anions to cations, so they compare only between sites with like neighbours, and to about 0.03 electron. In our tests an imbalance of under 0.2 electron followed the gradient poorly.", "Where the asymmetry is near 1, Vzz's sign and axis say little."]}, "run_times": {"this_property": ["r²SCAN+rVV10 single point with electric field gradients (12 atoms, 120 k-points): 13 s on 16 vCPUs (Intel Xeon).", "r²SCAN+rVV10 single point (12 atoms, 120 k-points): 13 s on 16 vCPUs (Intel Xeon).", "Together these used 6.9 vCPU-minutes."]}}